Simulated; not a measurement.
{"formula": "Ba3GaO5", "space_group": "I4/mcm", "property": "Bader charges", "method": {"name": "r²SCAN, with Bader's analysis of the density", "program": "our DFT code", "known_error": "In our tests on over 100 crystals, our DFT code's and VASP's mean charges of an element differed by 0.01 e in the median, and by about 0.3 e at most, in perchlorates, where our DFT code's match a calculation with all the electrons."}, "notes": ["Sites are numbered by element in the order of the structure's list, and are given only where an element's atoms differ by 0.05 e or more.", "A Bader charge is not an oxidation state: in a salt it's usually smaller, and in an alloy it also counts how the atoms share the space.", "Our own script averages the atoms' charges, and gives any maximum of the density on a bond between two like atoms of a non-metal or metalloid to those atoms.", "Electrons between the atoms, as in an electride, count as an atom's unless the density has a maximum there.", "The remaining notes are on the crystal's structure and ground state.", "Without a U, r²SCAN can turn an insulating oxide or halide with moments into a metal.", "r²SCAN can give a metal moments that are too large, or that the real one lacks, and can choose the wrong order."], "structure": {"cell": {"a": 7.233, "c": 11.838}, "sites": [["Ba", "4a", 0, 0, 0.25], ["Ba", "8h", 0.1745, 0.6745, 0], ["Ga", "4b", 0, 0.5, 0.25], ["O", "4c", 0, 0, 0], ["O", "16l", 0.1401, 0.6401, 0.3489]], "relaxed_in": "r²SCAN", "starting_structure": "a calculated one from the Alexandria database"}, "values": {"mean_charges_e": {"Ba": 1.56, "Ga": 1.81, "O": -1.3}, "charges_of_unlike_sites_e": {"Ba1": 1.6, "Ba2": 1.55, "O1": -1.15, "O2": -1.34}, "mean_basin_volumes_Å3": {"Ba": 22.9, "Ga": 8.9, "O": 15.4}}, "ground_state": {"method": "r²SCAN", "program": "our DFT code", "energy_above_hull_meV_per_atom": 57, "magnetic_order": "ferromagnetic"}, "run_times": {"this_property": ["Our DFT code, r²SCAN single point with Bader charges (18 atoms, 400 k-points, spin-polarised): 36 s on 16 vCPUs (AMD EPYC)."]}}